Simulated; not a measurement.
{"formula": "Ca5Si2Te2", "space_group": "Cmce", "property": "spin–orbit splittings at the band edges", "method": {"name": "r²SCAN with spin–orbit coupling", "program": "dft", "known_error": "In our tests on 11 semiconductors with no atom heavier than tellurium, r²SCAN's split-off energies were typically 5% under the measured ones (in Carrier and Wei, arXiv:cond-mat/0403409), while its gaps are usually too narrow, and its spin splittings have had only one test against measurement (Sakano et al., arXiv:1205.3005)."}, "notes": ["The bands, and so the gap, were made self-consistent with spin–orbit coupling, with no atom moved.", "The crystal has an inversion, which with time reversal keeps every level twofold, so no band's spins are split.", "Coordinates of k are in the reciprocal axes of the conventional cell.", "The remaining notes are on the crystal's structure and ground state.", "Without spin–orbit coupling, a narrow gap in r²SCAN+rVV10 of a compound of Sb, Te, Hg or Tl can be too wide as well as too narrow."], "values": {"r²SCAN_gap_without_the_coupling_eV": 1.22, "r²SCAN_gap_with_the_coupling_eV": 1.22, "valence_top_at": "near k = (0.08, 0.08, 0.17)", "conduction_bottom_at": "near k = (0.01, 0.59, 0.4)", "valence_spin_splitting_meV": 0, "valence_spin_splitting_coefficient_α_eV_Å": 0, "conduction_spin_splitting_meV": 0, "conduction_spin_splitting_coefficient_α_eV_Å": 0}, "structure": {"cell": {"a": 15.798, "b": 7.911, "c": 7.924}, "sites": [["Ca", "4a", 0, 0, 0], ["Ca", "16g", 0.1284, 0.171, 0.3299], ["Si", "8f", 0, 0.1133, 0.6128], ["Te", "8d", 0.2059, 0, 0]], "relaxed_in": "r²SCAN+rVV10", "starting_structure": "a guess, made by putting other elements into another crystal's structure, and relaxing or resizing it with learned potentials"}, "ground_state": {"method": "r²SCAN+rVV10", "program": "dft", "energy_above_hull_meV_per_atom": 0, "magnetic_order": "none"}, "notes_on_the_results": {"notes": ["Without the coupling, neither edge is a threefold level that lies clear of the other bands, so no split-off energy is given."]}, "run_times": {"this_property": ["r²SCAN single point, 2 runs (18 atoms): 7 s (3×3×3 k-mesh) and 18 s (90 k-points) on 4 vCPUs (AMD EPYC).", "r²SCAN single point with band energies, 3 runs (18 atoms, 3×3×3 k-mesh): from 11 s (bands at 39 k-points) to 26 s (bands at 66 k-points) on 16 vCPUs (AMD EPYC), summing to 53 s.", "r²SCAN single point with band energies (18 atoms, 3×3×3 k-mesh, bands at 15 k-points): 13 s on 4 vCPUs (AMD EPYC).", "r²SCAN+SOC single point with band energies (18 atoms, 3×3×3 k-mesh, with a search for the band edges over many further k-points): 25 s on 16 vCPUs (AMD EPYC).", "Together these used 23 vCPU-minutes."]}}